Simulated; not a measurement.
{"formula": "Ba3FeGe5O14", "space_group": "C2", "property": "magnetic ordering temperature, exchange couplings and magnons", "method": {"name": "r²SCAN+U (U = 2.5 eV on Fe) fit to collinear orders' energies, with a classical Monte Carlo", "program": "The DFT code and UppASD 6.0.2", "known_error": "On oxides and fluorides with a U it was mostly too low, and came within a quarter of the measured ordering temperature for 7 of 9 in our first test but only 1 of 11 in a second, where it gave 0.1 to 2 times the measured one, and it was far too high for a ferromagnetic iodide."}, "notes": ["These values belong to the calculated collinear order, which may well not be the real one, and another order would have others.", "The couplings are from the energies of collinear orders, with the relaxed crystal held. 10 runs were made, in cells of up to 46 atoms. The k-meshes have 16 to 27 points.", "The model leaves out anisotropy, which can hold a collinear order against a small gain.", "The Curie–Weiss temperature is much rougher than an ordering temperature, and can have the wrong sign where couplings compete.", "A coupling's neighbours are the number of such pairs that an atom of its first site has, on average.", "With the same couplings, quantum spins S would have mean-field and Curie–Weiss temperatures (S + 1)/S times as large as these classical ones.", "With a U the couplings and magnons may still be too strong. Classical spins order too low, which can hide that in the temperature.", "The remaining notes are on the crystal's structure and ground state.", "The crystal's structure is within 0.1 Å of space group P321.", "In our tests on oxides, the gap in r²SCAN with a U missed measured ones by 0.5 eV on average, and was about as often too wide as too narrow.", "r²SCAN+U can choose the wrong magnetic order, or give one to a crystal that really has none.", "With a U, an order of the d orbitals can distort a crystal far more than it really does."], "caution": "Some of these results are doubtful; see the notes after them.", "structure": {"cell": {"a": 14.753, "b": 8.487, "c": 5.372, "beta": 90.23}, "sites": [["Ba", "2a", 0, 0, 0], ["Ba", "4c", 0.2061, 0.3806, 0.9998], ["Fe", "2a", 0, 0.5851, 0], ["Ge", "2b", 0, 0.3392, 0.5], ["Ge", "4c", 0.1251, 0.7109, 0.4986], ["Ge", "4c", 0.1664, 0.0871, 0.5052], ["O", "4c", 0.0558, 0.7566, 0.2519], ["O", "4c", 0.0578, 0.4178, 0.2527], ["O", "4c", 0.0797, 0.2006, 0.6489], ["O", "4c", 0.1141, 0.5817, 0.7412], ["O", "4c", 0.153, 0.8996, 0.6492], ["O", "4c", 0.1665, 0.0866, 0.1884], ["O", "4c", 0.2336, 0.661, 0.3494]], "relaxed_in": "r²SCAN+U (U = 2.5 eV on Fe)", "starting_structure": "a calculated one from the Materials Project"}, "values": {"curie_temperature_K": null, "mean_field_temperature_K": null, "curie_weiss_temperature_K": -1.2, "model_keeps_the_order": false, "magnon_bandwidth_meV": null, "mean_spins_with_what_they_induce_μB": {"Fe": 4.0}, "chief_couplings": [{"pair": "Fe–Fe", "distance_Å": 5.37, "neighbours": 2, "J_meV": -0.14}, {"pair": "Fe–Fe", "distance_Å": 8.51, "neighbours": 4, "J_meV": 0.0}]}, "ground_state": {"method": "r²SCAN+U", "program": "dft", "energy_above_hull_meV_per_atom": 11, "magnetic_order": "ferromagnetic", "kind_of_order_is_decided_in_this_method": false}, "notes_on_the_results": {"notes": ["They are fitted to E = −Σ J e·e over pairs of unit vectors, so a positive J favours parallel spins. There are 3 couplings, out to 8.5 Å, which take in those of longer bonds. Of the couplings, 1 is too small to tell from none, and taken as none. The fit misses the energies by 0.00 meV per spin, where those energies span 0.30 meV per spin. One of the orders lies 0.30 meV per spin below the calculated order.", "All of one atom's couplings add up to: Fe −0.30 meV.", "Cooled in UppASD, the model ends in another collinear order, 0.30 meV per spin below this order. In that state the Fe–Fe pairs at 5.37 Å that are parallel in this order have a mean cosine of −1.00, and the Fe–Fe pairs at 8.51 Å that are parallel in this order have a mean cosine of −1.00.", "In a classical Monte Carlo (UppASD) the cooled state orders at 0.30 K, against 1.2 K in mean field. Since that state isn't the collinear order that was calculated, neither of its temperatures is given as a value.", "The remaining notes are on the crystal's structure and ground state.", "The crystal's relaxation began in space group P321 with 23 atoms in the primitive cell, and didn't keep that symmetry.", "The magnetic order is undecided, since the lowest states are too close to rank with confidence.", "The gap depends on the order: in r²SCAN+U and on the same k-points, another state, with opposed spins and no net moment, has a gap that is 0.07 eV wider."]}, "run_times": {"this_property": ["r²SCAN+U single point, 10 runs (46 atoms, spin-polarised): from 17 s (16 k-points) to 87 s (3×3×3 k-mesh) on 16 vCPUs (AMD EPYC), summing to 6.5 min.", "UppASD, classical Heisenberg Monte Carlo temperature scan with the model's ground state (1 spin and 3 couplings per cell, supercells of some thousands of spins): 20 s on 16 vCPUs (Intel Xeon).", "Together these used 1.8 vCPU-hours."]}}